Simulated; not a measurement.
{"formula": "SnTaV2O8", "space_group": "Cmmm", "property": "magnetic ground state among collinear orders", "method": {"name": "r²SCAN+U (U = 1 eV on V)", "program": "dft", "known_error": "On oxides and halides with a U in our tests, it told rightly whether a magnet has a net moment or is an antiferromagnet in 158 of 184, missed measured ordered moments by 0.3 μB on average, and gave an order to 10 of 11 that really have none. Its competing phases and elements may have used one too. Put on one zero, their energies agreed within 0.13 meV per atom in nine of ten, but about one magnetic run in fifty ended in another state."}, "notes": ["The moments are spins alone, and a site's is that within a sphere whose radius is about 0.4 of its atom's shortest bond.", "A label such as O1 counts that element's sites, in the structure's order.", "The values with spin–orbit coupling rest on a further run, with no atom moved and the spins started along c. All the others leave it out.", "The polarisation is averaged over about 0.1 eV."], "caution": "Some of these results are doubtful; see the notes after them.", "values": {"magnetic_order": "ferromagnetic", "kind_of_order_is_decided_in_this_method": true, "net_moment_μB_per_formula_unit": 3.0, "magnetisation_T": 0.26, "site_moments_μB": {"V": 1.25, "O1": -0.06}, "spin_polarisation_at_fermi_level_percent": 100, "whole_band_gap_of_the_insulating_spin_eV": 2.85, "with_spin_orbit": {"sizes_of_spin_moments_μB": {"V": 1.25}, "net_spin_moment_μB_per_formula_unit": 3.0}, "without_it_on_the_same_k_points": {"sizes_of_spin_moments_μB": {"V": 1.25}, "net_spin_moment_μB_per_formula_unit": 3.0}, "list_of_orders": [{"order": "parallel spins", "energy_meV_per_magnetic_atom": 0}, {"order": "spins opposed in none of the V–V pairs at 3.11 Å, half at 4.61 Å and none at 6.55 Å", "energy_meV_per_magnetic_atom": 4.6}, {"order": "spins opposed in none of the V–V pairs at 3.11 Å, half at 4.61 Å and all at 6.55 Å", "energy_meV_per_magnetic_atom": 5.3}, {"order": "spins opposed in none of the V–V pairs at 3.11 Å, all at 4.61 Å and none at 6.55 Å", "energy_meV_per_magnetic_atom": 7.3}, {"order": "spins opposed in all of the V–V pairs at 3.11 Å, none at 4.61 Å and none at 6.55 Å", "energy_meV_per_magnetic_atom": 84}]}, "structure": {"cell": {"a": 6.481, "b": 6.553, "c": 6.221}, "sites": [["Sn", "2a", 0, 0, 0], ["Ta", "2d", 0, 0, 0.5], ["V", "4l", 0, 0.5, 0.2495], ["O", "4g", 0.3128, 0, 0], ["O", "4h", 0.3048, 0, 0.5], ["O", "8n", 0, 0.2011, 0.2598]], "relaxed_in": "r²SCAN+U (U = 1 eV on V)", "starting_structure": "a calculated one from the Alexandria database"}, "ground_state": {"method": "r²SCAN+U", "program": "dft", "energy_above_hull_meV_per_atom": 49}, "notes_on_the_results": {"notes": ["By their coarse meshes of k-points, the list's energies can be several meV off.", "This is the lowest state found from 15 collinear starts. The list's distances and energies, per V, are from rougher runs with fewer k-points, on the structure relaxed from parallel spins. With the full k-points, and relaxed only where that promised a gain, the best other state of short period (spins opposed in none of the pairs at 3.11 Å, half at 4.61 Å and all at 6.55 Å) lies 6.2 meV per V higher. An order that turns over less often, as with two layers up and two down, or unevenly, as with one spin in four, lies closer to parallel spins, at +4.5 meV per V with the full k-points, but isn't counted as the best other state. At least one more order whose period is longer than the shortest in its direction lies closer too, and isn't counted either. The list leaves out further states, from +15.4 up.", "The electrons with a U may settle in several states, and this is the lowest that a search found in this cell.", "It is a half-metal, with its gap in the minority spin.", "The crystal comes out as a metal with its U, which suits insulators: a U favours moments, and an order of charges or orbitals that would open a gap can be missed."]}}